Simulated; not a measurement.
{"formula": "SrNiIrO6", "space_group": "P312", "property": "relaxed structure and formation energy", "method": {"name": "r²SCAN+U (U = 2.4 eV on Ni)", "program": "our DFT code", "known_error": "On oxides and halides with a U in our tests, it missed measured formation enthalpies by 0.03 eV per atom and volumes by 1% on average. Its competing phases and elements may have used one too. Put on one zero, their energies agreed within 0.13 meV per atom in nine of ten, but about one magnetic run in fifty ended in another state."}, "notes": ["A learned potential took the relaxation's first steps, and DFT finished it. No distortion of lower symmetry was looked for, except any that an order of spins or orbitals brings, so the crystal may be unstable against one.", "The values with spin–orbit coupling rest on a further run, with no atom moved and the spins started along c. All the others leave it out. In our tests on six compounds, our DFT code and VASP differed by 0.01 eV per atom on average in the coupling's effect on the formation energy.", "The hull is built from a list of measured and predicted phases of these elements, in the same method. Most of those were relaxed by a learned potential and then loosely by DFT, which in a few left the potential's cell as it was.", "The energies of the metals with a U, and of O₂, F₂ and Cl₂, each have a shift that is fitted to measured formation enthalpies.", "The formation energy is relative to fcc Sr (ferromagnetic in r²SCAN, unlike the real metal; the moments lower that metal by about 8 meV per Sr atom), Ni's fitted energy, fcc Ir and O₂'s fitted energy.", "Our list of phases has no other structure of this formula, so none was compared.", "Its gap is called direct or indirect in the zone of the magnetic cell, which is 4 times as large as the crystal's primitive cell and folds its bands.", "The magnetic orders were compared without spin–orbit coupling, which is strong on Ir, and can change which is lowest.", "r²SCAN+U can choose the wrong magnetic order, or give one to a crystal that really has none."], "caution": "Some of these results are doubtful; see the notes after them.", "structure": {"cell": {"a": 5.007, "c": 5.425}, "sites": [["Sr", "1a", 0, 0, 0], ["Ni", "1d", "1/3", "2/3", 0.5], ["Ir", "1f", "2/3", "1/3", 0.5], ["O", "6l", 0.3677, -0.0084, 0.6923]], "relaxed_in": "r²SCAN+U (U = 2.4 eV on Ni)", "before_relaxation": {"source": "a calculated one from the Alexandria database", "space_group": "P312", "cell": {"a": 5.233, "c": 5.328}, "sites": [["Sr", "1a", 0, 0, 0], ["Ni", "1d", "1/3", "2/3", 0.5], ["Ir", "1f", "2/3", "1/3", 0.5], ["O", "6l", 0.3845, 0.0177, 0.7005]]}}, "values": {"formation_energy_eV_per_atom": -1.397, "energy_above_hull_meV_per_atom": 54, "band_gap_eV": 0.62, "gap_is_direct": false, "least_direct_gap_eV": 0.68, "density_g_per_cm3": 6.13, "volume_Å3_per_atom": 13.09, "magnetic_order": "antiferromagnetic", "kind_of_order_is_decided_in_this_method": true, "net_moment_μB_per_formula_unit": 0.0, "formation_energy_with_spin_orbit_eV_per_atom": -1.409, "band_gap_with_spin_orbit_eV": 0.56, "dimensions_of_bonding": 3, "is_polar": false, "nearest_neighbours_Å": {"Ni–O": 1.87, "Ir–O": 1.92, "Sr–O": 2.5}, "neighbours": {"Sr": "6 O at 2.50 Å [SrO₆ octahedron, angles 80 to 101°]", "Ni": "6 O at 1.87 Å [NiO₆ octahedron, angles 82 to 95°]", "Ir": "6 O at 1.92 Å [IrO₆ octahedron, angles 79 to 95°]", "O": "1 Ni at 1.87 Å, 1 Ir at 1.92 Å (Ni–O–Ir 99°) and 1 Sr at 2.50 Å"}, "shortest_distances_of_other_pairs_Å": {"Ni–Ir": 2.89, "Sr–Ni": 3.96, "Sr–Ir": 3.96}, "lowest_mixture_of_other_formulas": [{"formula": "Sr2NiIrO6", "space_group": "I4/m", "share_of_atoms": 0.556, "formation_energy_eV_per_atom": -2.012, "structure_is_from": "the Materials Project"}, {"formula": "NiIrO4", "space_group": "Cmmm", "share_of_atoms": 0.333, "formation_energy_eV_per_atom": -1.003, "structure_is_from": "OQMD"}, {"formula": "O2", "share_of_atoms": 0.111}], "energy_above_that_mixture_meV_per_atom": 54}, "notes_on_the_results": {"notes": ["Through its 6 O, Sr shares corners with 6 Ni and 6 Ir. Through its 6 O, Ni shares edges with 3 Ir, and corners with 6 Sr. Through its 6 O, Ir shares edges with 3 Ni, and corners with 6 Sr.", "In its magnetic order, a distortion shifts atoms by up to 0.01 Å, which is averaged out in the structure that is given.", "Occupations of the d shells' natural orbitals, out of 1 for each spin, with U = 2.4 eV on Ni: Ni, 1.00, 0.99 × 2, 0.55, 0.50 in both spins.", "The crystal has moments on Ir, which has no U, and in our tests on such compounds the gap in r²SCAN+U was typically a third of HSE06's."]}, "run_times": {"relaxation_and_ground_state": ["The learned potential PET-OMat, first guess at the structure, which DFT may not use (9 atoms): 10 s on 4 vCPUs (Intel Xeon).", "Our DFT code, r²SCAN+U single point, 12 runs: from 7 s (9 atoms, 5×5×5 k-mesh, light settings) to 38 s (9 atoms, 8×8×8 k-mesh, spin-polarised) on 4 vCPUs (AMD EPYC), summing to 4.0 min.", "Our DFT code, r²SCAN+U single point, 5 runs (spin-polarised): from 14 s (18 atoms, 96 k-points, light settings) to 1.9 min (36 atoms, 128 k-points) on 16 vCPUs (AMD EPYC), summing to 3.7 min.", "Our DFT code, r²SCAN+U search for the lowest filling of the orbitals (9 atoms, 3×3×3 k-mesh, spin-polarised, light settings): 25 s on 4 vCPUs (AMD EPYC).", "Our DFT code, r²SCAN+U relaxation, 4 runs (spin-polarised): from 20 s (9 atoms, 7×7×7 k-mesh, 8 steps) to 57 s (36 atoms, 45 k-points, 4 steps) on 16 vCPUs (AMD EPYC), summing to 2.1 min.", "Our DFT code, r²SCAN+U single point (9 atoms, 81 k-points, spin-polarised): 26 s on 4 vCPUs (AMD EPYC).", "Our DFT code, r²SCAN+U single point with band energies, 3 runs (36 atoms, spin-polarised): from 39 s (32 k-points, bands at 13 k-points) to 2.2 min (128 k-points, bands at 100 k-points) on 16 vCPUs (AMD EPYC), summing to 4.7 min.", "Our DFT code, r²SCAN+U+SOC single point with band energies (36 atoms, 32 k-points, bands at 13 k-points): 12 min on 16 vCPUs (AMD EPYC).", "Together these used 6.4 vCPU-hours."]}}